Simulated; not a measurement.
{"formula": "C2H16N2Na4O16P4Zn", "space_group": "P-1", "property": "relaxed structure and formation energy", "method": {"name": "r²SCAN+rVV10", "program": "dft", "known_error": "On molecular and organic crystals with hydrogen in our tests, none with a Hubbard U, it put 14 formation energies 0.1 eV per atom below their measured enthalpies, and made volumes 5% too small, on average. Its competing phases and elements may have used any of our builds. Put on one zero, their energies agreed within 0.13 meV per atom in nine of ten, but about one magnetic run in fifty ended in another state."}, "notes": ["The hull is built from a list of measured and predicted phases of these elements, in the same method. Most of those were relaxed by a learned potential and then loosely by DFT, which in a few left the potential's cell as it was.", "The formation energy leaves out zero-point energy, which matters with so much hydrogen, and in our tests those of compounds rich in N–H bonds lay 0.06 to 0.19 eV per atom below their measured enthalpies.", "An organic compound can lie far above the hull and still keep, since its bonds change only over high barriers.", "The groups are judged by their atoms' distances, and leave out bonds to metals.", "A label such as Na1 counts that element's sites, in the structure's order.", "Our list of phases has no other structure of this formula, so none was compared.", "The gap in r²SCAN+rVV10 is typically 20 to 30% too narrow, by our tests."], "values": {"formation_energy_eV_per_atom": -1.437, "energy_above_hull_meV_per_atom": 81, "cohesive_energy_eV_per_atom": 4.29, "band_gap_eV": 5.45, "gap_is_direct": true, "least_direct_gap_eV": 5.45, "density_g_per_cm3": 2.46, "volume_Å3_per_atom": 9.1, "magnetic_order": "none", "covalent_groups_of_non_metals_per_formula_unit": {"CH4NO6P2": 2, "H2O": 4}, "dimensions_of_bonding": 3, "is_polar": false, "nearest_neighbours_Å": {"O–H": 0.98, "N–H": 1.03, "C–H": 1.09, "P–O": 1.52, "Zn–O": 2.09, "Na–O": 2.23}, "neighbours": {"Na1": "6 O at 2.37 to 2.57 Å [1 more O at 3.19 Å]", "Na2": "6 O at 2.23 to 2.55 Å [NaO₆ octahedron, uneven bonds, angles 75 to 109°]", "Zn": "6 O (2 at 2.09, 2 at 2.11 and 2 at 2.15 Å) [ZnO₆ octahedron]", "C": "1 H at 1.09 Å, 1 N at 1.48 Å and 2 P at 1.83 Å", "P1 and P2": "3 O at 1.52 to 1.55 Å and 1 C at 1.83 Å", "O1, O4 and O7": "1 P at 1.53 to 1.55 Å, 1 Zn at 2.09 to 2.15 Å (P–O–Zn 125 to 151°) and 1 Na at 2.37 to 2.57 Å", "O2, O3 and O8": "1 P at 1.52 to 1.54 Å and 2 Na at 2.23 to 2.52 Å", "O5": "2 H at 0.98 Å (107° apart) and 1 Na at 2.55 Å", "O6": "2 H at 0.98 Å (104° apart) and 2 Na at 2.30 and 2.41 Å (Na–O–Na 82°)", "N": "3 H (1 at 1.03, 1 at 1.04 and 1 at 1.05 Å) and 1 C at 1.48 Å", "H1, H2, H3 and H4": "1 O at 0.98 Å, facing 1 O at 1.82 to 1.88 Å (O–H···O 166 to 172°)", "H5 and H8": "1 N at 1.04 to 1.05 Å, facing 1 O at 1.60 to 1.72 Å (N–H···O 158 to 164°)", "H6": "1 N at 1.03 Å, facing 1 O at 1.78 Å (N–H···O 158°)", "H7": "1 C at 1.09 Å"}, "shortest_distances_of_other_pairs_Å": {"Na–Na": 3.09, "Na–Zn": 3.34}, "lowest_mixture_of_other_formulas": [{"formula": "(NH4)2HPO4", "space_group": "P2_1/c", "share_of_atoms": 0.311, "formation_energy_eV_per_atom": -1.097, "structure_is_from": "the Materials Project"}, {"formula": "Na2HPO4", "space_group": "P2_1/c", "share_of_atoms": 0.2, "formation_energy_eV_per_atom": -2.206, "structure_is_from": "the Materials Project"}, {"formula": "NaH2PO4", "space_group": "P2_1/c", "share_of_atoms": 0.178, "formation_energy_eV_per_atom": -1.955, "structure_is_from": "the Materials Project"}, {"formula": "NH4Na3Zn4(PO4)4", "space_group": "Pbcn", "share_of_atoms": 0.178, "formation_energy_eV_per_atom": -2.021, "structure_is_from": "the Materials Project"}, {"formula": "CH4", "space_group": "I-43m", "share_of_atoms": 0.111, "formation_energy_eV_per_atom": -0.258, "structure_is_from": "the Materials Project"}, {"formula": "C", "share_of_atoms": 0.022}], "energy_above_that_mixture_meV_per_atom": 81}, "measured": ["Measured at an unlisted temperature: a = 5.551 Å, b = 6.166 Å, c = 12.424 Å, α = 92.42°, β = 92.69° and γ = 93.93° (Journal of Solid State Chemistry 179, 413, 2006; COD 1528333). The relaxed volume is 3.3% smaller. In the measured cell, the relaxed fractional coordinates put every atom but H within 0.10 Å of its measured place, and every H within 0.24 Å. A measured place of H is often rough, above all where it was found with X-rays, which hardly see H and put it too near the atom that it is bonded to.", "Measured: volume 9.41 Å³/atom (diffraction)."], "structure": {"cell": {"a": 5.499, "b": 6.095, "c": 12.282, "alpha": 92.63, "beta": 93.39, "gamma": 93.92}, "sites": [["Na", "2i", 0.0096, 0.5886, 0.8117], ["Na", "2i", 0.3923, 0.4018, 0.3876], ["Zn", "1a", 0, 0, 0], ["C", "2i", 0.4593, 0.9422, 0.2091], ["P", "2i", 0.1478, 0.8958, 0.2518], ["P", "2i", 0.4992, 0.1976, 0.1377], ["O", "2i", 0.0083, 0.8189, 0.1422], ["O", "2i", 0.0797, 0.1125, 0.3033], ["O", "2i", 0.1396, 0.7027, 0.3279], ["O", "2i", 0.2587, 0.2351, 0.0741], ["O", "2i", 0.2808, 0.8484, 0.5482], ["O", "2i", 0.2929, 0.3106, 0.5603], ["O", "2i", 0.2876, 0.821, 0.9365], ["O", "2i", 0.4358, 0.6248, 0.7721], ["N", "2i", 0.484, 0.2466, 0.8623], ["H", "2i", 0.1471, 0.3243, 0.6014], ["H", "2i", 0.1391, 0.8436, 0.5933], ["H", "2i", 0.2199, 0.8061, 0.4732], ["H", "2i", 0.3066, 0.1511, 0.5516], ["H", "2i", 0.3027, 0.2249, 0.8806], ["H", "2i", 0.407, 0.7442, 0.0658], ["H", "2i", 0.41, 0.0444, 0.7202], ["H", "2i", 0.5045, 0.6048, 0.1778]], "relaxed_in": "r²SCAN+rVV10", "before_relaxation": {"source": "a measured one from the Crystallography Open Database", "space_group": "P-1", "cell": {"a": 5.551, "b": 6.166, "c": 12.424, "alpha": 92.42, "beta": 92.69, "gamma": 93.93}, "sites": [["Na", "2i", 0.0147, 0.5905, 0.8131], ["Na", "2i", 0.3898, 0.4033, 0.3854], ["Zn", "1a", 0, 0, 0], ["C", "2i", 0.4522, 0.9448, 0.2087], ["P", "2i", 0.1437, 0.8956, 0.2492], ["P", "2i", 0.4934, 0.1978, 0.1358], ["O", "2i", 0.0072, 0.823, 0.1414], ["O", "2i", 0.0729, 0.1045, 0.3015], ["O", "2i", 0.1345, 0.7032, 0.3234], ["O", "2i", 0.257, 0.229, 0.0731], ["O", "2i", 0.279, 0.8463, 0.548], ["O", "2i", 0.2915, 0.3166, 0.5595], ["O", "2i", 0.2934, 0.8215, 0.9358], ["O", "2i", 0.4499, 0.6253, 0.7768], ["N", "2i", 0.4837, 0.2404, 0.8623], ["H", "2i", 0.1608, 0.3563, 0.5937], ["H", "2i", 0.1731, 0.8566, 0.6004], ["H", "2i", 0.2217, 0.808, 0.4804], ["H", "2i", 0.3115, 0.1738, 0.549], ["H", "2i", 0.3289, 0.2204, 0.8805], ["H", "2i", 0.4184, 0.7502, 0.0776], ["H", "2i", 0.4386, 0.0443, 0.7267], ["H", "2i", 0.4967, 0.6358, 0.1731]]}}, "notes_on_the_results": {"notes": ["DFT reaches this structure both by itself and after a learned potential has taken the relaxation's first steps. No distortion of lower symmetry was looked for, except any that an order of spins or orbitals brings, so the crystal may be unstable against one.", "Through its 6 O, Na1 shares edges with 1 Na, 1 Zn and 2 P, and corners with 1 Na (Na–O–Na 130°), 1 Zn and 2 P. Through its 6 O, Na2 shares edges with 2 Na, and corners with 1 Na (Na–O–Na 130°) and 3 P. Through its 6 O, Zn shares edges with 2 Na, and corners with 2 Na and 6 P. Through its 3 O, P1 shares an edge with 1 Na, and corners with 3 Na and 1 Zn. Through its 3 O, P2 shares an edge with 1 Na, and corners with 2 Na and 2 Zn. That count leaves out C and N.", "The formation energy is relative to bcc Na, hcp Zn, graphite, black P (measured enthalpies usually start from red P or else from white P, which lies higher), O₂ molecules, N₂ molecules and H₂ molecules.", "The relaxed crystal is itself among the listed phases, one from the Materials Project, and the Materials Project or the COD lists a sample in its space group.", "No moments survive from a start with parallel spins.", "The band gap is direct, at Γ."]}, "run_times": {"relaxation_and_ground_state": ["The learned potential PET-MAD, first guess at the structure, which DFT may not use (45 atoms): 26 s on 4 vCPUs (AMD EPYC).", "r²SCAN+rVV10 single point, 3 runs (45 atoms): from 12 s (24 k-points, spin-polarised) to 19 s (108 k-points) on 16 vCPUs (AMD EPYC), summing to 46 s.", "r²SCAN+rVV10 relaxation, 2 runs (45 atoms, 8 steps): 15 s (16 k-points) and 18 s (24 k-points) on 16 vCPUs (AMD EPYC).", "r²SCAN+rVV10 single point with band energies, 2 runs (45 atoms, 24 k-points): 9 s (bands at 7 k-points) and 22 s (bands at 106 k-points) on 16 vCPUs (AMD EPYC).", "Together these used 31 vCPU-minutes."]}}